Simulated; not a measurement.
{"formula": "Ni2ZnP2", "space_group": "C2/m", "property": "orbital make-up of the electronic states", "method": {"name": "r²SCAN, with Löwdin's projections of the states", "program": "our DFT code", "known_error": "In our tests on 61 crystals, our DFT code and VASP agreed within 0.05 eV on a centre and 1 point on a share nine times in ten, but another choice of orbitals often changes a share by 10 to 60% of itself, and typically moves a centre by 0.1 eV, or by 0.3 for an early metal's d and 0.7 for a metal's p."}, "notes": ["Our DFT code projects the states on free atoms' orbitals, made orthogonal by Löwdin's method, and our own script averages over energy, so counts and shares are approximate.", "A shell's centre is the mean energy of the middle 80% of its filled states, over all its element's atoms, and its marks are the means around their 10% and 90% points. Its count includes its share of the bonds, so a formally empty shell has one too.", "In our tests against measurement (in arXiv:1505.05245 and arXiv:2007.11150), r²SCAN put the d states of Zn and Cd 1.6 to 3.2 eV too high.", "Energies are from the Fermi level, and states are counted down to −12 eV, or −17 for Zn 3d and P 3p. A shell may have gaps between its marks, so its centre is a mean and needn't be a level. Weight in a distant band can pull a mark far out, and the centre too.", "Densities of states are of both spins, and are converged to about 5%, except beside narrow peaks and in dips. Those at the Fermi level are averaged over about 0.1 eV, so beside a steep edge they take in its tail.", "The rest of the states lies in shells that aren't named, such as most elements' outer s, or in no orbital, as between the atoms. Most metals' empty p shells aren't projected on, so their neighbours' counts and shares take in part of that weight."], "structure": {"cell": {"a": 5.095, "b": 6.08, "c": 4.473, "beta": 110.75}, "sites": [["Ni", "4g", 0, 0.2057, 0], ["Zn", "2c", 0, 0, 0.5], ["P", "4i", 0.3864, 0, 0.2379]], "relaxed_in": "r²SCAN", "starting_structure": "a calculated one from the Alexandria database"}, "values": {"filled_shells": {"Ni 3d": {"electrons_per_atom": 8.9, "centre_eV": -2.81, "lower_mark_eV": -4.9, "upper_mark_eV": -1.3}, "Zn 3d": {"electrons_per_atom": 10.0, "centre_eV": -7.87, "lower_mark_eV": -8.2, "upper_mark_eV": -7.3}, "P 3p": {"electrons_per_atom": 3.8, "centre_eV": -5.46, "lower_mark_eV": -9.3, "upper_mark_eV": -1.6}}, "states_at_the_fermi_level_per_eV_per_atom": 0.4, "mean_states_per_eV_per_atom_in_ranges_from_the_fermi_level": {"−1.5 to 0 eV": 0.41, "−0.3 to 0 eV": 0.41, "0 to 0.3 eV": 0.37, "0 to 1.5 eV": 0.33}, "shares_at_the_fermi_level_percent": {"Ni 3d": 51, "P 3p": 33, "the rest": 16}, "states_at_the_fermi_level_per_eV_per_atom_of_its_element": {"Ni 3d": 0.52, "Zn 3d": 0.008, "P 3p": 0.33}}, "ground_state": {"method": "r²SCAN", "program": "our DFT code", "energy_above_hull_meV_per_atom": 99, "magnetic_order": "none"}, "notes_on_the_results": {"notes": ["Within 1.5 eV of the Fermi level the density of states, per eV and atom and averaged over about 0.1 eV, is highest (0.68) at the lower end of that range. Within 1.5 eV of the Fermi level it is lowest (0.28) at +0.55 eV."]}, "run_times": {"this_property": ["Our DFT code, r²SCAN single point with density of states (5 atoms, 900 k-points, 5,184-point k-mesh for the density of states): 15 s on 16 vCPUs (AMD EPYC)."]}}